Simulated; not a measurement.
{"material": "CoAl(110) on Ni₂Si(100) (Co₂Si structure)", "family": "metal films on silicides and a germanide", "design": {"metal": "CoAl(110)", "substrate": "Ni2Si(100)"}, "interface": "CoAl(110) on Ni₂Si(100) (Co₂Si structure)", "metal_structure": "caesium chloride", "model": "A clean film on a clean face, at 0 K. It is strained to a common cell with at least six of its atoms to a layer, and never to a smaller one or a multiple of that, even where the two lattices match, so it usually meets the face at many different sites. The work of adhesion is the work to part them, or twice the metal's surface energy if that is less. The contact angle follows from it by the Young–Dupré equation.", "method": "r²SCAN+rVV10 with PAW at 450 eV, in the DFT code. The learned potential PET-MAD searched for the face's reconstruction and the film's placing, and DFT relaxed the lowest that it found, with the ceramic's lower half held and the film's outer layers rigid. There is no dipole correction. Each material's crystal and surface energy, and an insulator's band edges, were calculated once beforehand, and aren't among this design's timed runs.", "check_against_measurements": {"summary": "No measurement of wetting was found for these crystals, so the values are unchecked. On insulating oxides and halides, the same method's changes were 0.73 J/m² off, against 0.84 for predicting none.", "properties": {}}, "warnings": ["The film is perfectly ordered, and none of its elements is let gather at a face. Its contact angle is only formal."], "work_of_adhesion_J_per_m2": 3.72, "work_to_part_J_per_m2": 3.72, "work_to_part_before_sides_relax_J_per_m2": 4.23, "work_to_part_by_PET_MAD_J_per_m2": 3.21, "given_back_as_sides_relax_J_per_m2": {"film": 0.23, "ceramic": 0.29}, "contact_angle_degrees": 67, "metal_surface_energy_J_per_m2": 2.67, "ceramic_surface_energy_mean_of_both_faces_J_per_m2": 2.29, "first_layer_above_highest_ceramic_atom_angstrom": 1.72, "first_layer_to_nearest_ceramic_atom": {"Al–Ni": {"least_angstrom": 2.24, "mean_angstrom": 2.42, "film_atoms": 9, "film_atoms_near_the_least": 8, "near_means_within_angstrom": 0.35}, "Al–Si": {"least_angstrom": 2.6, "mean_angstrom": 2.68, "film_atoms": 9, "film_atoms_near_the_least": 9, "near_means_within_angstrom": 0.35}, "Co–Ni": {"least_angstrom": 2.28, "mean_angstrom": 2.46, "film_atoms": 9, "film_atoms_near_the_least": 7, "near_means_within_angstrom": 0.35}, "Co–Si": {"least_angstrom": 2.3, "mean_angstrom": 2.46, "film_atoms": 9, "film_atoms_near_the_least": 9, "near_means_within_angstrom": 0.35}}, "in_the_top_angstrom_of_a_cell_of_the_bare_face": "2 Ni and 2 Si", "area_angstrom2": 103.4, "film_principal_strains": [0.0137, 0.009], "angle_as_laid_between_film_shortest_in_plane_bond_and_face_shortest_repeat_degrees": 0.0, "k_mesh": [4, 2, 1], "crystals": ["Ni₂Si is indexed in Pnma, with a = 4.908 Å, b = 3.693 Å, c = 6.997 Å, as DFT relaxed it. It started from the Crystallography Open Database's entry 2310985, which PET-MAD relaxed first.", "CoAl is indexed in Pm-3m, with a = 2.818 Å, as DFT relaxed it. It started from the Materials Project's entry mp-284, which PET-MAD relaxed first."], "structure_relaxed_by_PET_MAD": {"cell_angstrom": [[0.0, 6.997, 0.0], [-14.773, 0.0, 0.0], [0.0, 0.0, 27.705]], "elements": ["Ni", "Ni", "Ni", "Ni", "Ni", "Ni", "Ni", "Ni", "Si", "Si", "Si", "Si", "Si", "Si", "Si", "Si", "Ni", "Ni", "Ni", "Ni", "Ni", "Ni", "Ni", "Ni", "Ni", "Ni", "Ni", "Ni", "Ni", "Ni", "Ni", "Ni", "Si", "Si", "Si", "Si", "Si", "Si", "Si", "Si", "Ni", "Ni", "Ni", "Ni", "Ni", "Ni", "Ni", "Ni", "Ni", "Ni", "Ni", "Ni", "Ni", "Ni", "Ni", "Ni", "Si", "Si", "Si", "Si", "Si", "Si", "Si", "Si", "Ni", "Ni", "Ni", "Ni", "Ni", "Ni", "Ni", "Ni", "Ni", "Ni", "Ni", "Ni", "Ni", "Ni", "Ni", "Ni", "Si", "Si", "Si", "Si", "Si", "Si", "Si", "Si", "Ni", "Ni", "Ni", "Ni", "Ni", "Ni", "Ni", "Ni", "Al", "Al", "Al", "Al", "Al", "Al", "Al", "Al", "Al", "Co", "Co", "Co", "Co", "Co", "Co", "Co", "Co", "Co", "Al", "Al", "Al", "Al", "Al", "Al", "Al", "Al", "Al", "Co", "Co", "Co", "Co", "Co", "Co", "Co", "Co", "Co", "Al", "Al", "Al", "Al", "Al", "Al", "Al", "Al", "Al", "Co", "Co", "Co", "Co", "Co", "Co", "Co", "Co", "Co", "Al", "Al", "Al", "Al", "Al", "Al", "Al", "Al", "Al", "Co", "Co", "Co", "Co", "Co", "Co", "Co", "Co", "Co"], "positions_angstrom": [[-10.159, 2.156, 5.5], [-6.466, 2.156, 5.5], [-2.773, 2.156, 5.5], [-13.852, 2.156, 5.5], [-10.159, 6.636, 6.156], [-6.466, 6.636, 6.156], [-2.772, 6.636, 6.156], [-13.852, 6.636, 6.156], [-10.159, 4.346, 6.143], [-6.465, 4.346, 6.143], [-2.772, 4.346, 6.143], [-13.852, 4.346, 6.143], [-8.312, 0.926, 6.118], [-4.619, 0.926, 6.118], [-0.926, 0.926, 6.118], [-12.006, 0.926, 6.118], [-8.312, 3.131, 6.807], [-4.619, 3.131, 6.807], [-0.926, 3.131, 6.807], [-12.005, 3.131, 6.807], [-8.312, 5.539, 7.31], [-4.619, 5.539, 7.31], [-0.926, 5.539, 7.31], [-12.005, 5.539, 7.31], [-10.158, 1.484, 7.817], [-6.465, 1.484, 7.817], [-2.772, 1.484, 7.817], [-13.851, 1.484, 7.817], [-10.157, 3.96, 8.434], [-6.464, 3.96, 8.434], [-2.771, 3.96, 8.434], [-13.851, 3.96, 8.434], [-10.159, 6.26, 8.528], [-6.465, 6.26, 8.528], [-2.772, 6.26, 8.528], [-13.852, 6.26, 8.528], [-8.31, 2.696, 9.004], [-4.617, 2.696, 9.004], [-0.924, 2.696, 9.004], [-12.004, 2.696, 9.004], [-8.312, 0.438, 9.233], [-4.618, 0.438, 9.233], [-0.925, 0.438, 9.233], [-12.005, 0.438, 9.233], [-8.31, 4.945, 9.813], [-4.616, 4.945, 9.813], [-0.923, 4.945, 9.813], [-12.003, 4.945, 9.813], [-10.196, 2.049, 10.309], [-6.461, 1.961, 10.256], [-2.731, 2.068, 10.318], [-13.857, 2.12, 10.34], [-10.184, 6.585, 10.754], [-6.461, 6.497, 10.862], [-2.747, 6.561, 10.755], [-13.85, 6.568, 10.816], [-10.191, 4.29, 11.039], [-6.454, 4.197, 10.859], [-2.73, 4.274, 11.164], [-13.853, 4.312, 11.241], [-8.337, 0.76, 11.484], [-4.592, 0.736, 11.5], [-0.936, 0.792, 11.532], [-11.988, 0.808, 11.525], [-8.338, 3.029, 11.637], [-4.596, 3.014, 11.698], [-0.931, 3.032, 11.953], [-11.976, 3.047, 11.876], [-8.5, 5.587, 12.208], [-4.417, 5.56, 12.262], [-0.981, 5.594, 12.222], [-11.949, 5.608, 12.199], [-10.113, 1.317, 12.89], [-6.466, 1.396, 12.679], [-2.815, 1.291, 12.836], [-13.836, 1.322, 12.786], [-10.051, 3.873, 13.304], [-6.494, 3.82, 13.023], [-2.905, 3.741, 13.489], [-13.789, 3.665, 13.466], [-10.012, 6.133, 14.071], [-6.479, 6.122, 13.236], [-2.902, 5.963, 14.111], [-13.833, 6.039, 13.627], [-8.179, 2.65, 14.006], [-4.838, 2.534, 14.058], [-1.071, 2.532, 14.281], [-11.754, 2.595, 14.245], [-8.116, 0.39, 14.231], [-4.761, 0.286, 14.2], [-0.952, 0.266, 14.136], [-12.004, 0.334, 14.223], [-8.059, 4.905, 14.449], [-5.004, 4.824, 14.494], [-0.877, 4.818, 14.466], [-11.953, 4.889, 14.429], [-16.236, 13.111, 16.318], [-17.846, 8.35, 16.04], [-21.182, 13.103, 16.079], [-19.462, 10.691, 16.41], [-22.77, 8.419, 16.321], [-26.104, 13.078, 16.331], [-24.465, 10.801, 16.093], [-27.788, 8.372, 16.209], [-14.518, 10.704, 16.233], [-15.432, 8.442, 16.294], [-17.017, 10.702, 16.221], [-20.274, 8.42, 16.246], [-18.676, 13.062, 16.289], [-21.928, 10.686, 16.241], [-25.277, 8.416, 16.122], [-23.678, 13.137, 16.297], [-26.902, 10.628, 16.349], [-28.552, 13.055, 16.051], [-14.584, 7.216, 18.214], [-16.232, 9.565, 18.229], [-19.512, 7.232, 18.219], [-17.859, 11.895, 18.236], [-21.145, 9.557, 18.243], [-24.449, 7.254, 18.232], [-22.79, 11.899, 18.198], [-26.056, 9.537, 18.226], [-27.733, 11.899, 18.22], [-17.058, 7.243, 18.243], [-18.66, 9.536, 18.257], [-21.961, 7.22, 18.239], [-20.341, 11.913, 18.261], [-23.62, 9.588, 18.216], [-26.915, 7.229, 18.252], [-25.251, 11.887, 18.237], [-28.538, 9.547, 18.245], [-15.4, 11.89, 18.246], [-16.226, 13.06, 20.212], [-17.868, 8.395, 20.212], [-21.15, 13.06, 20.212], [-19.509, 10.727, 20.212], [-22.792, 8.395, 20.212], [-26.075, 13.06, 20.212], [-24.433, 10.727, 20.212], [-27.716, 8.395, 20.212], [-14.585, 10.727, 20.212], [-15.405, 8.395, 20.212], [-17.047, 10.727, 20.212], [-20.33, 8.395, 20.212], [-18.688, 13.06, 20.212], [-21.971, 10.727, 20.212], [-25.254, 8.395, 20.212], [-23.612, 13.06, 20.212], [-26.895, 10.727, 20.212], [-28.537, 13.06, 20.212], [-14.585, 7.229, 22.205], [-16.226, 9.561, 22.205], [-19.509, 7.229, 22.205], [-17.868, 11.894, 22.205], [-21.15, 9.561, 22.205], [-24.433, 7.229, 22.205], [-22.792, 11.894, 22.205], [-26.075, 9.561, 22.205], [-27.716, 11.894, 22.205], [-17.047, 7.229, 22.205], [-18.688, 9.561, 22.205], [-21.971, 7.229, 22.205], [-20.33, 11.894, 22.205], [-23.612, 9.561, 22.205], [-26.895, 7.229, 22.205], [-25.254, 11.894, 22.205], [-28.537, 9.561, 22.205], [-15.405, 11.894, 22.205]]}, "structure_relaxed_by_DFT": {"cell_angstrom": [[0.0, 6.997, 0.0], [-14.773, 0.0, 0.0], [0.0, 0.0, 27.705]], "elements": ["Ni", "Ni", "Ni", "Ni", "Ni", "Ni", "Ni", "Ni", "Si", "Si", "Si", "Si", "Si", "Si", "Si", "Si", "Ni", "Ni", "Ni", "Ni", "Ni", "Ni", "Ni", "Ni", "Ni", "Ni", "Ni", "Ni", "Ni", "Ni", "Ni", "Ni", "Si", "Si", "Si", "Si", "Si", "Si", "Si", "Si", "Ni", "Ni", "Ni", "Ni", "Ni", "Ni", "Ni", "Ni", "Ni", "Ni", "Ni", "Ni", "Ni", "Ni", "Ni", "Ni", "Si", "Si", "Si", "Si", "Si", "Si", "Si", "Si", "Ni", "Ni", "Ni", "Ni", "Ni", "Ni", "Ni", "Ni", "Ni", "Ni", "Ni", "Ni", "Ni", "Ni", "Ni", "Ni", "Si", "Si", "Si", "Si", "Si", "Si", "Si", "Si", "Ni", "Ni", "Ni", "Ni", "Ni", "Ni", "Ni", "Ni", "Al", "Al", "Al", "Al", "Al", "Al", "Al", "Al", "Al", "Co", "Co", "Co", "Co", "Co", "Co", "Co", "Co", "Co", "Al", "Al", "Al", "Al", "Al", "Al", "Al", "Al", "Al", "Co", "Co", "Co", "Co", "Co", "Co", "Co", "Co", "Co", "Al", "Al", "Al", "Al", "Al", "Al", "Al", "Al", "Al", "Co", "Co", "Co", "Co", "Co", "Co", "Co", "Co", "Co", "Al", "Al", "Al", "Al", "Al", "Al", "Al", "Al", "Al", "Co", "Co", "Co", "Co", "Co", "Co", "Co", "Co", "Co"], "positions_angstrom": [[-10.159, 2.156, 5.5], [-6.466, 2.156, 5.5], [-2.773, 2.156, 5.5], [-13.852, 2.156, 5.5], [-10.159, 6.636, 6.156], [-6.466, 6.636, 6.156], [-2.772, 6.636, 6.156], [-13.852, 6.636, 6.156], [-10.159, 4.346, 6.143], [-6.465, 4.346, 6.143], [-2.772, 4.346, 6.143], [-13.852, 4.346, 6.143], [-8.312, 0.926, 6.118], [-4.619, 0.926, 6.118], [-0.926, 0.926, 6.118], [-12.006, 0.926, 6.118], [-8.312, 3.131, 6.807], [-4.619, 3.131, 6.807], [-0.926, 3.131, 6.807], [-12.005, 3.131, 6.807], [-8.312, 5.539, 7.31], [-4.619, 5.539, 7.31], [-0.926, 5.539, 7.31], [-12.005, 5.539, 7.31], [-10.158, 1.484, 7.817], [-6.465, 1.484, 7.817], [-2.772, 1.484, 7.817], [-13.851, 1.484, 7.817], [-10.157, 3.96, 8.434], [-6.464, 3.96, 8.434], [-2.771, 3.96, 8.434], [-13.851, 3.96, 8.434], [-10.159, 6.26, 8.528], [-6.465, 6.26, 8.528], [-2.772, 6.26, 8.528], [-13.852, 6.26, 8.528], [-8.31, 2.696, 9.004], [-4.617, 2.696, 9.004], [-0.924, 2.696, 9.004], [-12.004, 2.696, 9.004], [-8.312, 0.438, 9.233], [-4.618, 0.438, 9.233], [-0.925, 0.438, 9.233], [-12.005, 0.438, 9.233], [-8.31, 4.945, 9.813], [-4.616, 4.945, 9.813], [-0.923, 4.945, 9.813], [-12.003, 4.945, 9.813], [-10.189, 2.126, 10.318], [-6.459, 2.046, 10.27], [-2.733, 2.129, 10.331], [-13.859, 2.178, 10.345], [-10.177, 6.626, 10.73], [-6.462, 6.554, 10.844], [-2.748, 6.584, 10.742], [-13.844, 6.581, 10.802], [-10.19, 4.354, 11.084], [-6.454, 4.275, 10.932], [-2.728, 4.322, 11.194], [-13.857, 4.351, 11.284], [-8.346, 0.826, 11.452], [-4.577, 0.785, 11.476], [-0.929, 0.834, 11.482], [-11.989, 0.866, 11.468], [-8.337, 3.087, 11.664], [-4.599, 3.053, 11.712], [-0.929, 3.057, 11.965], [-11.988, 3.098, 11.872], [-8.497, 5.661, 12.197], [-4.451, 5.604, 12.23], [-0.982, 5.656, 12.221], [-11.916, 5.692, 12.203], [-10.141, 1.316, 12.84], [-6.463, 1.391, 12.671], [-2.786, 1.284, 12.815], [-13.824, 1.308, 12.752], [-10.07, 3.876, 13.312], [-6.493, 3.801, 13.077], [-2.911, 3.76, 13.457], [-13.801, 3.626, 13.49], [-10.04, 6.144, 14.045], [-6.484, 6.11, 13.258], [-2.879, 5.991, 14.065], [-13.828, 6.021, 13.598], [-8.211, 2.656, 14.012], [-4.809, 2.527, 14.056], [-1.109, 2.547, 14.281], [-11.767, 2.576, 14.212], [-8.147, 0.403, 14.171], [-4.747, 0.293, 14.142], [-0.91, 0.287, 14.124], [-12.017, 0.33, 14.212], [-8.106, 4.914, 14.42], [-4.96, 4.822, 14.47], [-0.875, 4.829, 14.448], [-11.972, 4.872, 14.41], [-16.246, 13.114, 16.283], [-17.856, 8.354, 16.05], [-21.191, 13.086, 16.046], [-19.467, 10.688, 16.384], [-22.766, 8.405, 16.286], [-26.12, 13.081, 16.297], [-24.47, 10.811, 16.071], [-27.8, 8.372, 16.176], [-14.529, 10.704, 16.202], [-15.442, 8.448, 16.26], [-17.038, 10.695, 16.179], [-20.279, 8.41, 16.192], [-18.673, 13.071, 16.247], [-21.914, 10.649, 16.167], [-25.28, 8.418, 16.086], [-23.712, 13.167, 16.249], [-26.906, 10.608, 16.3], [-28.57, 13.064, 16.012], [-14.593, 7.218, 18.176], [-16.235, 9.57, 18.187], [-19.518, 7.23, 18.176], [-17.862, 11.895, 18.192], [-21.146, 9.553, 18.194], [-24.451, 7.257, 18.194], [-22.792, 11.9, 18.133], [-26.061, 9.536, 18.184], [-27.733, 11.894, 18.177], [-17.065, 7.24, 18.203], [-18.663, 9.534, 18.211], [-21.962, 7.216, 18.192], [-20.35, 11.914, 18.21], [-23.625, 9.59, 18.153], [-26.927, 7.231, 18.201], [-25.257, 11.892, 18.189], [-28.544, 9.545, 18.2], [-15.398, 11.892, 18.191], [-16.23, 13.06, 20.167], [-17.871, 8.395, 20.167], [-21.154, 13.06, 20.167], [-19.512, 10.728, 20.167], [-22.795, 8.395, 20.167], [-26.078, 13.06, 20.167], [-24.437, 10.728, 20.167], [-27.72, 8.395, 20.167], [-14.588, 10.728, 20.167], [-15.409, 8.395, 20.167], [-17.05, 10.728, 20.167], [-20.333, 8.395, 20.167], [-18.692, 13.06, 20.167], [-21.974, 10.728, 20.167], [-25.257, 8.395, 20.167], [-23.616, 13.06, 20.167], [-26.899, 10.728, 20.167], [-28.54, 13.06, 20.167], [-14.588, 7.229, 22.159], [-16.23, 9.562, 22.159], [-19.512, 7.229, 22.159], [-17.871, 11.894, 22.159], [-21.154, 9.562, 22.159], [-24.437, 7.229, 22.159], [-22.795, 11.894, 22.159], [-26.078, 9.562, 22.159], [-27.72, 11.894, 22.159], [-17.05, 7.229, 22.159], [-18.692, 9.562, 22.159], [-21.975, 7.229, 22.159], [-20.333, 11.894, 22.159], [-23.616, 9.562, 22.159], [-26.899, 7.229, 22.159], [-25.257, 11.894, 22.159], [-28.54, 9.562, 22.159], [-15.409, 11.894, 22.159]]}, "run_times": ["search of a film's placings with PET-MAD (168 atoms): 124 s on 16 vCPUs (AMD EPYC).", "r²SCAN+rVV10 relaxation of a slab, 5 runs (72 to 168 atoms): 38 to 917 s each on 16 vCPUs (AMD EPYC, Intel Xeon)."]}